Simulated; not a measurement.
{"formula": "LaSe2", "space_group": "P2_1/c", "property": "refractive index and optical absorption", "method": {"name": "r²SCAN+rVV10 by independent particles, moved to HSE06's gap, without excitons, local fields, phonons or spin–orbit coupling", "program": "dft", "known_error": "In our tests on 54 crystals with direct gaps over 1.2 eV, it missed the refractive index measured below the gap by 3% on average, while Abbe numbers were about a quarter too high, and absorption near the edge was often only half the measured."}, "notes": ["Local fields, which are strong in a molecule or a molecular ion, would lower the index most along its bonds, and can halve the birefringence. r²SCAN+rVV10 misplaces the f levels of La, so the transitions from or to them are unreliable."], "caution": "Some of these results are doubtful; see the notes after them.", "structure": {"cell": {"a": 8.584, "b": 4.263, "c": 8.514, "beta": 90.14}, "sites": [["La", "4e", 0.2235, 0.221, 0.3727], ["Se", "4e", 0.1344, 0.7417, 0.1253], ["Se", "4e", 0.4978, 0.6762, 0.384]], "relaxed_in": "r²SCAN+rVV10", "starting_structure": "a calculated one from the Materials Project"}, "values": {"refractive_index_at_long_wavelengths": 3.27, "electronic_permittivity": 10.7, "refractive_index_at_589_nm": 4.01, "refractive_index_at_589_nm_by_polarisation": {"along a": 3.1, "along c": 4.28, "along b": 4.71}, "birefringence_at_long_wavelengths": 0.831, "birefringence_at_589_nm": 1.607, "abbe_number": null, "onset_of_direct_absorption_at_1_per_μm_eV": 1.77, "onset_above_band_gap_eV": 1.1, "onset_of_direct_absorption_at_10_per_μm_eV": 1.81, "direct_absorption_at_589_nm_per_μm": 33, "efficiency_of_an_ideal_solar_cell_0.5_μm_thick_by_direct_absorption_percent": 7.1}, "ground_state": {"method": "r²SCAN+rVV10", "program": "dft", "energy_above_hull_meV_per_atom": 0, "magnetic_order": "none"}, "notes_on_the_results": {"notes": ["Every transition is moved up by 0.32 eV, which makes the least direct gap 1.24 eV, as in HSE06. The band gap in HSE06 is 0.67 eV, and without phonons nothing is absorbed between the two.", "The transition across r²SCAN+rVV10's least direct gap, at Γ, is forbidden or nearly so: its Kane energy 2|p|²/m is under 0.01 eV. The first transition at that point whose mean Kane energy is 1 eV or more lies 1.76 eV higher.", "Direct absorption that is under 1 per μm, but can still matter in a thick piece, begins at the least direct gap of 1.24 eV.", "Some polarisation reaches 1 per μm at 1.76 eV, and at 2.03 eV all of them do, a spread of 0.27 eV.", "Up to 8 eV, the mean ε₂, smoothed, has peaks of 12 at 2.1 eV, 10 at 4.4 eV and 11 at 5.9 eV.", "Light of 589 nm lies above the direct gap, so the index there is the real part of a complex one, which we haven't tested and which can change fast with the wavelength. The mean index doesn't rise from 656 nm to 486, where it is 4.52 and 3.17, so it has no Abbe number.", "Sunlight (AM1.5G) offers 61.1 mA/cm² above the band gap of 0.67 eV, of which a film 500 nm thick on a mirror, with no reflection at its front, absorbs 21.0. With only the radiative loss of a perfect absorber with that gap, a film's efficiency would be 7.1%. That counts only direct absorption. With so indirect a gap a real film also absorbs with a phonon's help, as silicon does, and could be far more efficient.", "The onsets share the error of HSE06's gap. In our tests on 27 semiconductors to which it gave under 1 eV, HSE06 missed the measured gap by 0.2 eV on average.", "The remaining notes are on the crystal's structure and ground state.", "In r²SCAN+rVV10, a gap as narrow as this crystal's is often half the real one, or less."]}, "run_times": {"this_property": ["HSE06 single point with band energies (12 atoms, 72 k-points, bands at 2 k-points): 7.5 min on 16 vCPUs (AMD EPYC).", "r²SCAN+rVV10 single point with independent-particle optics, 2 runs (12 atoms, 96 k-points): 46 s (1 k-point for the optics, 67 empty bands) and 21 min (105 empty bands) on 4 vCPUs (AMD EPYC).", "Together these used 3.4 vCPU-hours."]}}